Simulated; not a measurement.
{"formula": "CaLaSn", "space_group": "P4/nmm", "property": "electric field gradients and quadrupole couplings", "method": {"name": "r²SCAN", "program": "dft", "known_error": "In our tests on 74 crystals, none a known magnet or with a U, 83 quadrupole couplings lay typically 10% from the measured ones, but small ones can be far off, and in four salts with nearly degenerate d orbitals Fe's Mössbauer splittings were mostly 1.6 to 3 times too large."}, "notes": ["The gradients are for atoms at rest. Vzz is the tensor's principal value of largest size. A coupling is the size of eQVzz/h, for the isotope's tabulated quadrupole moment Q (Stone, IAEA, INDC(NDS)-0833, 2021).", "Spin–orbit coupling is left out, which can move the gradients at and beside Sn. In our tests it moved some heavy elements' by next to nothing, and Bi's in Bi₂Se₃ by over half.", "The gradients are those of the magnetic state, whose order, uneven filling of the orbitals or slight distortion can give a site a gradient or an asymmetry that the structure's symmetry forbids. Where it makes a site's atoms differ, the largest is given. An NQR line leaves out the hyperfine field of that order, which would split it.", "The remaining notes are on the crystal's structure and ground state.", "r²SCAN can give a metal moments that are too large, or that the real one lacks, and can choose the wrong order."], "caution": "Some of these results are doubtful; see the notes after them.", "structure": {"origin_choice": 2, "cell": {"a": 4.768, "c": 8.785}, "sites": [["Ca", "2a", 0.75, 0.25, 0], ["La", "2c", 0.25, 0.25, 0.361], ["Sn", "2c", 0.25, 0.25, 0.7401]], "relaxed_in": "r²SCAN", "starting_structure": "a calculated one from the Alexandria database"}, "values": {"sites": {"Ca": {"Vzz_1e21_V_per_m2": -2.49, "asymmetry": 0.0, "isotope": "43Ca", "quadrupole_coupling_size_MHz": 2.46, "highest_NQR_line_MHz": 0.527}, "La": {"Vzz_1e21_V_per_m2": 2.02, "asymmetry": 0.0, "Vzz_axis": "along c (towards a neighbouring Sn)", "isotope": "139La", "quadrupole_coupling_size_MHz": 10.1, "highest_NQR_line_MHz": 2.16}, "Sn": {"Vzz_1e21_V_per_m2": 2.29, "asymmetry": 0.0}}}, "ground_state": {"method": "r²SCAN", "program": "dft", "energy_above_hull_meV_per_atom": 20, "magnetic_order": "ferromagnetic"}, "notes_on_the_results": {"notes": ["At Ca and Sn, a coarser mesh of k-points may change the gradient by up to a quarter, or by 0.04 × 10²¹ V/m² where it is small.", "The remaining notes are on the crystal's structure and ground state.", "The crystal lies 20 meV per atom above another structure of this formula, one built by analogy with a form of PrMgSn, in space group I4/mmm."]}, "run_times": {"this_property": ["r²SCAN single point with electric field gradients, 2 runs (6 atoms, spin-polarised): 26 s (1,944 k-points) and 26 s (968 k-points) on 16 vCPUs."]}}